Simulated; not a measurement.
{"formula": "TlInO3", "space_group": "R-3", "property": "relaxed structure and formation energy", "method": {"name": "r²SCAN", "program": "our DFT code", "known_error": "On oxides and halides in our tests, it missed measured formation enthalpies by 0.07 eV per atom and volumes by 1% on average. Its competing phases and elements may have used any of our builds. Put on one zero, their energies agreed within 0.13 meV per atom in nine of ten, but about one magnetic run in fifty ended in another state."}, "notes": ["A learned potential took the relaxation's first steps, and DFT finished it. No distortion of lower symmetry was looked for, except any that an order of spins or orbitals brings, so the crystal may be unstable against one.", "The values with spin–orbit coupling rest on a further run, with no atom moved. All the others leave it out. In our tests on six compounds, our DFT code and VASP differed by 0.01 eV per atom on average in the coupling's effect on the formation energy.", "The hull is built from a list of measured and predicted phases of these elements, in the same method. Most of those were relaxed by a learned potential and then loosely by DFT, which in a few left the potential's cell as it was.", "Without spin–orbit coupling, which lowers free atoms of Tl, Pb, Bi and Po, the cohesive energy is too high.", "The formation energy is relative to hcp Tl, tetragonal In and O₂ molecules.", "The gap of an oxide of Zn, Cd, In or tetravalent Sn in r²SCAN is often half the real one."], "caution": "Some of these results are doubtful; see the notes after them.", "structure": {"cell": {"a": 5.637, "c": 14.768}, "sites": [["Tl", "6c", 0, 0, 0.1352], ["In", "6c", 0, 0, 0.3538], ["O", "18f", 0.0132, 0.3013, 0.2523]], "relaxed_in": "r²SCAN", "before_relaxation": {"source": "a calculated one from the Open Quantum Materials Database", "space_group": "R-3", "cell": {"a": 5.669, "c": 14.842}, "sites": [["Tl", "6c", 0, 0, 0.1356], ["In", "6c", 0, 0, 0.3545], ["O", "18f", 0.0126, 0.3007, 0.2523]]}}, "values": {"formation_energy_eV_per_atom": -1.292, "energy_above_hull_meV_per_atom": 25, "cohesive_energy_eV_per_atom": 3.89, "band_gap_eV": 0.4, "gap_is_direct": true, "least_direct_gap_eV": 0.4, "density_g_per_cm3": 9.0, "volume_Å3_per_atom": 13.55, "magnetic_order": "none", "formation_energy_with_spin_orbit_eV_per_atom": -1.271, "band_gap_with_spin_orbit_eV": 0.37, "least_direct_gap_with_spin_orbit_eV": 0.37, "dimensions_of_bonding": 3, "is_polar": false, "nearest_neighbours_Å": {"In–O": 2.14, "Tl–O": 2.2}, "neighbours": {"Tl": "6 O (3 at 2.20 and 3 at 2.40 Å) [TlO₆ octahedron, angles 74 to 108°]", "In": "6 O (3 at 2.14 and 3 at 2.24 Å) [InO₆ octahedron, angles 80 to 104°]", "O": "2 In at 2.14 and 2.24 Å and 2 Tl at 2.20 and 2.40 Å"}, "shortest_distances_of_other_pairs_Å": {"Tl–In": 3.23, "In–In": 3.31, "Tl–Tl": 3.38}, "lowest_mixture_of_other_formulas": [{"formula": "In2O3", "space_group": "Ia-3", "share_of_atoms": 0.5, "formation_energy_eV_per_atom": -1.851, "structure_is_from": "the Materials Project"}, {"formula": "Tl2O3", "space_group": "Ia-3", "share_of_atoms": 0.5, "formation_energy_eV_per_atom": -0.783, "structure_is_from": "the Materials Project"}], "energy_above_that_mixture_meV_per_atom": 25}, "notes_on_the_results": {"notes": ["With a gap as narrow as this crystal's, r²SCAN can put the wrong valley lowest, as it does in Ge.", "Through its 6 O, Tl shares a face with 1 In, edges with 3 Tl, and corners with 9 In. Through its 6 O, In shares a face with 1 Tl, edges with 3 In, and corners with 9 Tl.", "Learned potentials relaxed some other structures of this formula and put them higher, and DFT didn't calculate them. The nearest is in space group P6_3/mmc, and is estimated to lie about 125 meV per atom higher.", "The relaxed crystal is itself among the listed phases, one from OQMD.", "No moments survive from a start with parallel spins.", "The band gap is direct, at Γ.", "Spin–orbit coupling changes the gap by at most a third, and on average narrows the direct gaps by under a third of the least one, so the bands are taken not to be inverted by it."]}, "run_times": {"relaxation_and_ground_state": ["The learned potential PET-MAD, first guess at the structure, which DFT may not use (10 atoms): 15 s on 4 vCPUs (AMD EPYC).", "Our DFT code, r²SCAN single point, 5 runs (10 atoms): from 6 s (98 k-points, light settings) to 14 s (7×7×7 k-mesh) on 4 vCPUs (Intel Xeon), summing to 46 s.", "Our DFT code, r²SCAN relaxation (10 atoms, 5×5×5 k-mesh, 4 steps): 11 s on 4 vCPUs (Intel Xeon).", "Our DFT code, r²SCAN single point with band energies (10 atoms, 196 k-points, bands at 172 k-points): 16 s on 16 vCPUs (Intel Xeon).", "Our DFT code, r²SCAN single point with band energies (10 atoms, 196 k-points, bands at 4 k-points): 9 s on 4 vCPUs (Intel Xeon).", "Our DFT code, r²SCAN+SOC single point with band energies, 2 runs (10 atoms, 98 k-points): 4 s (with a search for the band edges over many further k-points) and 6 s (bands at 9 k-points) on 16 vCPUs.", "Together these used 12 vCPU-minutes."]}}